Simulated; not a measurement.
{"formula": "K2BaFeO4", "space_group": "I-4", "property": "magnetic ground state among collinear orders", "method": {"name": "r²SCAN+U (U = 2.5 eV on Fe)", "program": "dft", "known_error": "On oxides and halides with a U in our tests, it told rightly whether a magnet has a net moment or is an antiferromagnet in 158 of 184, missed measured ordered moments by 0.3 μB on average, and gave an order to 10 of 11 that really have none. Its competing phases and elements may have used any of our builds. Put on one zero, their energies agreed within 0.13 meV per atom in nine of ten, but about one magnetic run in fifty ended in another state."}, "notes": ["The moments are spins alone, and a site's is that within a sphere whose radius is about 0.4 of its atom's shortest bond.", "In our tests on oxides, the gap in r²SCAN with a U missed measured ones by 0.5 eV on average, and was about as often too wide as too narrow."], "caution": "Some of these results are doubtful; see the notes after them.", "values": {"magnetic_order": "antiferromagnetic", "kind_of_order_is_decided_in_this_method": true, "net_moment_μB_per_formula_unit": 0.0, "site_moments_μB": {"Fe": [3.05, -3.05], "O": [0.1, -0.1]}, "list_of_orders": [{"order": "the ground state's order (spins opposed in half of the Fe–Fe pairs at 5.79 Å and half at 6.20 Å)", "energy_meV_per_magnetic_atom": -1.7}, {"order": "spins opposed in half of the Fe–Fe pairs at 5.79 Å and all at 6.20 Å", "energy_meV_per_magnetic_atom": -1.6}, {"order": "spins opposed in all of the Fe–Fe pairs at 5.79 Å and none at 6.20 Å", "energy_meV_per_magnetic_atom": -1.5}, {"order": "parallel spins", "energy_meV_per_magnetic_atom": 0}]}, "structure": {"cell": {"a": 6.196, "c": 7.561}, "sites": [["K", "2a", 0, 0, 0], ["K", "2c", 0, 0.5, 0.25], ["Ba", "2b", 0, 0, 0.5], ["Fe", "2d", 0, 0.5, 0.75], ["O", "8g", 0.1897, 0.3035, 0.6679]], "relaxed_in": "r²SCAN+U (U = 2.5 eV on Fe)", "starting_structure": "a calculated one from the Alexandria database"}, "ground_state": {"method": "r²SCAN+U", "program": "dft", "energy_above_hull_meV_per_atom": 63}, "notes_on_the_results": {"notes": ["By their coarse meshes of k-points, the list's energies can be several meV off.", "Spins are opposed in half of the Fe–Fe pairs at 5.79 Å and in half at 6.20 Å. The spins form alternating (101) layers, 4.8 Å apart.", "This is the lowest state found from five collinear starts. The list's distances and energies, per Fe, are from rougher runs with fewer k-points, on the structure relaxed from parallel spins. With the full k-points, and relaxed only where that promised a gain, this state lies 1.7 meV per Fe below parallel spins. Relaxing this order promised next to no gain, so its structure is the one to which the parallel start relaxed. The list leaves out the state without moments, which lies at +2157.", "The electrons with a U may settle in several states, and this is the lowest that a search found in this cell."]}}